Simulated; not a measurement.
{"formula": "Ba2OBr2", "space_group": "Ibam", "property": "Seebeck coefficient against doping and temperature", "of": {"carriers": "electrons"}, "method": {"name": "Boltzmann equation at a constant relaxation time, on HSE06's bands with spin–orbit coupling, as our own script fitted them to its levels and r²SCAN's", "program": "The DFT code and BoltzTraP2 26.3.1", "known_error": "In our only tests with gaps over 1 eV in r²SCAN, on three oxides and TiCoSb, whose gaps reach 2.2 eV, it fell short of all 14 measured coefficients, typically by a third."}, "notes": ["BoltzTraP2 interpolated the bands from 116 k-points that symmetry leaves distinct, and misses further points near the edges by about 2 meV.", "Each mass is that of one parabolic band with as many electrons and the same conductivity or Seebeck coefficient.", "The values without an axis are for grains of all orientations side by side.", "While one sign of carrier conducts, the coefficient depends on how the relaxation time changes with energy, and not on its length. The second set of values has scattering in proportion to the density of states, which in doped crystals missed measurements by more, nearly always falling short, and sometimes had the wrong sign.", "Doping only moves the Fermi level in the static crystal's bands, which is crude at 10²¹ per cm³. Phonon drag and polarons are left out, and whether the crystal can be so doped or so heated isn't calculated.", "The remaining notes are on the crystal's structure and ground state.", "The gap in r²SCAN+rVV10 is typically 20 to 30% too narrow, by our tests."], "caution": "Some of these results are doubtful; see the notes after them.", "structure": {"cell": {"a": 7.181, "b": 13.111, "c": 6.575}, "sites": [["Ba", "8j", 0.187, 0.099, 0], ["O", "4a", 0, 0, 0.25], ["Br", "8j", 0.1551, 0.3527, 0]], "relaxed_in": "r²SCAN+rVV10", "starting_structure": "a calculated one from the Materials Project"}, "values": {"net_doping_per_cm3": [1e+18, 1e+19, 1e+20, 1e+21], "seebeck_coefficient_microvolt_per_K": {"300 K": [-424, -232, -80, null], "600 K": [-519, -324, -149, -43], "900 K": [-581, -384, -200, -65]}, "seebeck_coefficient_with_scattering_by_density_of_states_microvolt_per_K": {"300 K": [-375, -188, -51, null], "600 K": [-465, -270, -98, -16], "900 K": [-518, -321, -140, -26]}, "seebeck_coefficient_by_axis_microvolt_per_K": {"a": {"300 K": [-425, -233, -81, null], "600 K": [-522, -326, -153, -50], "900 K": [-587, -390, -207, -74]}, "b": {"300 K": [-424, -232, -79, null], "600 K": [-519, -323, -148, -31], "900 K": [-580, -383, -198, -53]}, "c": {"300 K": [-424, -232, -80, null], "600 K": [-518, -322, -146, -48], "900 K": [-578, -381, -197, -69]}}, "conductivity_over_relaxation_time_1e18_per_ohm_m_s": {"300 K": [0.049, 0.49, 4.8, null], "600 K": [0.048, 0.48, 4.8, 45], "900 K": [0.048, 0.48, 4.7, 43]}, "conductivity_over_relaxation_time_by_axis_1e18_per_ohm_m_s": {"a": {"300 K": [0.034, 0.34, 3.4, null], "600 K": [0.034, 0.34, 3.4, 36], "900 K": [0.034, 0.34, 3.5, 36]}, "b": {"300 K": [0.055, 0.54, 5.3, null], "600 K": [0.054, 0.53, 5.3, 47], "900 K": [0.053, 0.53, 5.2, 45]}, "c": {"300 K": [0.058, 0.58, 5.7, null], "600 K": [0.057, 0.57, 5.6, 51], "900 K": [0.056, 0.56, 5.5, 50]}}, "fermi_level_above_the_conduction_band_bottom_eV": {"300 K": [-0.06, 0.0, 0.13, null], "600 K": [-0.18, -0.06, 0.11, 0.5], "900 K": [-0.32, -0.14, 0.08, 0.48]}, "conductivity_mass_in_electron_masses": {"300 K": [0.58, 0.58, 0.59, null], "600 K": [0.58, 0.58, 0.59, 0.63], "900 K": [0.59, 0.59, 0.59, 0.65]}, "seebeck_mass_in_electron_masses": {"300 K": [0.58, 0.59, 0.6, null], "600 K": [0.61, 0.61, 0.65, 0.72], "900 K": [0.66, 0.66, 0.69, 0.74]}, "highest_power_factor_over_relaxation_time_1e10_W_per_m_K2_s": {"300 K": 3.8, "600 K": 13, "900 K": 24}, "doping_at_that_power_factor_per_cm3": {"300 K": 4e+20, "600 K": 4e+20, "900 K": 4e+20}, "seebeck_coefficient_at_that_power_factor_microvolt_per_K": {"300 K": -42, "600 K": -82, "900 K": -116}, "with_a_coefficient_of_at_least_100_microvolt_per_K": {"highest_power_factor_over_relaxation_time_1e10_W_per_m_K2_s": {"300 K": 3.3, "600 K": 12}, "doping_at_that_power_factor_per_cm3": {"300 K": 4e+19, "600 K": 3e+20}, "seebeck_coefficient_at_that_power_factor_microvolt_per_K": {"300 K": -129, "600 K": -101}}, "gap_of_these_bands_eV": 4.4}, "ground_state": {"method": "r²SCAN+rVV10", "program": "dft", "energy_above_hull_meV_per_atom": 0, "magnetic_order": "none"}, "notes_on_the_results": {"notes": ["The bands are r²SCAN's, corrected by a fit to HSE06's own levels at 47 k-points. Near the edges the fit misses a point that is left out of it by about 3 meV, on average.", "The bands have a gap of 4.40 eV, against a gap of 3.53 eV in r²SCAN with spin–orbit coupling.", "Within 0.3 eV of their bottom, the conduction bands have minima at the zone-boundary point k = (0, 1, 0) (one valley) and at Γ (one valley, 0.21 eV higher). Here k is in the reciprocal axes of the conventional cell. Valleys with a barrier of under 15 meV between them count as one.", "A null Seebeck coefficient at one doping is where the Fermi level would lie over 0.5 eV beyond the gap, which wasn't calculated.", "The highest power factor is sought among the dopings of 10¹⁷ to 10²¹ per cm³ that give the coefficient the carriers' own sign, and leave the Fermi level within 0.5 eV of the gap. At 300 and 600 K its coefficient is under 100 μV/K in size, so the carriers' own conduction of heat would leave a poor thermoelectric."]}, "run_times": {"this_property": ["r²SCAN single point, 2 runs (10 atoms): 8 s (32 k-points) and 10 s (128 k-points) on 4 vCPUs (AMD EPYC).", "r²SCAN single point with band energies, 2 runs (10 atoms, 32 k-points): 10 s (bands at 17 k-points) and 19 s (bands at 60 k-points) on 4 vCPUs (AMD EPYC).", "r²SCAN+SOC single point with band energies, 5 runs (10 atoms, 32 k-points): from 7 s (bands at 6 k-points) to 22 s (bands at 87 k-points) on 16 vCPUs, summing to 71 s.", "Gaussian-process model of a hybrid's correction to the bands, 3 runs: 1 s each on 4 vCPUs (Intel Xeon), summing to 3 s.", "HSE06+SOC single point with band energies, 2 runs (10 atoms, 16 k-points, light settings): 1.8 min (bands at 18 k-points) and 1.9 min (bands at 23 k-points) on 16 vCPUs (Intel Xeon).", "BoltzTraP2, band interpolation and Boltzmann transport (10 atoms, 9 bands, 116 irreducible k-points): 4 s on 4 vCPUs (Intel Xeon).", "BoltzTraP2, band interpolation and search for valleys (10 atoms, 9 bands, 116 irreducible k-points): 2 s on 4 vCPUs (Intel Xeon).", "Together these used 82 vCPU-minutes."]}}